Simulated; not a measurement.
{"formula": "Ca2LaAlO", "space_group": "P4/mmm", "property": "orbital make-up of the electronic states", "method": {"name": "r²SCAN, with Löwdin's projections of the states", "program": "our DFT code", "known_error": "In our tests on 61 crystals, our DFT code and VASP agreed within 0.05 eV on a centre and 1 point on a share nine times in ten, but another choice of orbitals often changes a share by 10 to 60% of itself, and typically moves a centre by 0.1 eV, or by 0.3 for an early metal's d and 0.7 for a metal's p."}, "notes": ["Our DFT code projects the states on free atoms' orbitals, made orthogonal by Löwdin's method, and our own script averages over energy, so counts and shares are approximate.", "A shell's centre is the mean energy of the middle 80% of its filled states, over all its element's atoms, and its marks are the means around their 10% and 90% points. Its count includes its share of the bonds, so a formally empty shell has one too.", "What a shell has below the lowest energy that is counted, as in the 2s bands of N, O and F, is left out, so its count can be short.", "Energies are from the Fermi level, and states are counted down to −12 eV. A shell may have gaps between its marks, so its centre is a mean and needn't be a level. Weight in a distant band can pull a mark far out, and the centre too.", "Densities of states are of both spins, and are converged to about 5%, except beside narrow peaks and in dips. Those at the Fermi level are averaged over about 0.1 eV, so beside a steep edge they take in its tail.", "The rest of the states lies in shells that aren't named, such as most elements' outer s, or in no orbital, as between the atoms. Most metals' empty p shells aren't projected on, so their neighbours' counts and shares take in part of that weight.", "The empty d shell of Ca is projected on for the shares, and not for the counts.", "The d shells of Ca and La are wide enough to take in part of the neighbours' states, so their weight in the filled states and at the Fermi level can be too high.", "The f shell of La is empty in the free atom, so its count is mixed in from other states, and its weight in the filled states and at the Fermi level depends much on the projection."], "caution": "The crystal's structure or ground state is in some doubt; see the notes after the results.", "values": {"filled_shells": {"La 5d": {"electrons_per_atom": 2.2, "centre_eV": -2.1, "lower_mark_eV": -5.6, "upper_mark_eV": -0.6}, "La 4f": {"electrons_per_atom": 0.1, "centre_eV": -2.72, "lower_mark_eV": -5.5, "upper_mark_eV": -0.5}, "Al 3p": {"electrons_per_atom": 3.0, "centre_eV": -1.23, "lower_mark_eV": -2.1, "upper_mark_eV": -0.6}, "O 2p": {"electrons_per_atom": 5.1, "centre_eV": -5.43, "lower_mark_eV": -6.0, "upper_mark_eV": -4.7}}, "states_at_the_fermi_level_per_eV_per_atom": 0.15, "mean_states_per_eV_per_atom_in_ranges_from_the_fermi_level": {"−1.5 to 0 eV": 0.54, "−0.3 to 0 eV": 0.095, "0 to 0.3 eV": 0.26, "0 to 1.5 eV": 0.77}, "shares_at_the_fermi_level_percent": {"Ca 3d": 46, "La 5d": 35, "Al 3p": 12, "La 4f": 3, "the rest": 4}, "states_at_the_fermi_level_per_eV_per_atom_of_its_element": {"Ca 3d": 0.17, "La 5d": 0.27, "La 4f": 0.022, "Al 3p": 0.095, "O 2p": 0.002}}, "structure": {"cell": {"a": 4.822, "c": 5.075}, "sites": [["Ca", "2e", 0, 0.5, 0.5], ["La", "1a", 0, 0, 0], ["Al", "1c", 0.5, 0.5, 0], ["O", "1b", 0, 0, 0.5]], "relaxed_in": "r²SCAN", "starting_structure": "a calculated one from the Alexandria database"}, "ground_state": {"method": "r²SCAN", "program": "our DFT code", "energy_above_hull_meV_per_atom": 37, "magnetic_order": "none"}, "notes_on_the_results": {"notes": ["Within 1.5 eV of the Fermi level the density of states, per eV and atom and averaged over about 0.1 eV, is highest (1.43) at the upper end of that range. Within 1.5 eV of the Fermi level it is lowest (0.087) at −0.15 eV.", "The remaining notes are on the crystal's structure and ground state.", "The ground state's bands, in r²SCAN, touch or overlap only slightly, and that functional can close a real gap."]}, "run_times": {"this_property": ["Our DFT code, r²SCAN single point with density of states, 2 runs (5 atoms, 448 k-points, 2,548-point k-mesh for the density of states): 20 to 24 s each on 4 vCPUs (AMD EPYC).", "Of these, the runs added for the analysis of the shells (methods run: r²SCAN) used 96 vCPU-seconds.", "Of these, the runs added for the analysis of the Fermi level (methods run: r²SCAN) used 80 vCPU-seconds.", "A calculation may also rest on runs that weren't added for it."]}}